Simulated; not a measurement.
{"formula": "Fe2Pd8Au", "space_group": "Immm", "property": "Mössbauer parameters", "of": {"nucleus": "197Au"}, "method": {"name": "r²SCAN", "program": "dft", "known_error": "Those of linear gold(I) were 11 to 38% too small, and those of square-planar gold(III) up to 1.9 mm/s off, most of all where the measured one is near zero. These runs use the DFT code's usual PAW data, as the ground state did."}, "notes": ["The hyperfine field rests on the calculated magnetic order, leaves out its orbital and dipolar parts, which can be as large, and isn't given as a value. It has hardly been tested at this nucleus, and may be several times off.", "Spin–orbit coupling is left out, which can move the gradients at and beside Au. In our tests it moved some heavy elements' by next to nothing, and Bi's in Bi₂Se₃ by over half.", "The gradients are those of the magnetic state, whose order, uneven filling of the orbitals or slight distortion can give a site a gradient or an asymmetry that the structure's symmetry forbids.", "Where the asymmetry is near 1, the signs and Vzz's axis say little.", "The remaining notes are on the crystal's structure and ground state.", "r²SCAN puts the magnetic metals Cr, Fe and Co too low in energy beside many of their compounds, so one that has been made can seem unstable, most of all where that element is among its competing phases.", "r²SCAN can give a metal moments that are too large, or that the real one lacks, and can choose the wrong order."], "values": {"sites": {"Au": {"isomer_shift_mm_per_s": null, "quadrupole_splitting_mm_per_s": 0.16, "Vzz_1e21_V_per_m2": 1.31, "asymmetry": 0.98, "contact_hyperfine_field_T": null}}}, "structure": {"cell": {"a": 4.058, "b": 6.96, "c": 11.884}, "sites": [["Fe", "4i", 0, 0, 0.1928], ["Pd", "4g", 0, 0.1936, 0], ["Pd", "4j", 0.5, 0, 0.3451], ["Pd", "8l", 0, 0.2824, 0.3403], ["Au", "2c", 0.5, 0.5, 0]], "relaxed_in": "r²SCAN", "starting_structure": "a calculated one from the Alexandria database"}, "ground_state": {"method": "r²SCAN", "program": "dft", "energy_above_hull_meV_per_atom": 67, "magnetic_order": "ferromagnetic"}, "notes_on_the_results": {"notes": ["The parameters are for atoms at rest. Velocities are for the γ ray of 77.3 keV. The splitting has the sign of eQVzz, for the ground level's tabulated quadrupole moment Q of +547 mb (Stone, IAEA, INDC(NDS)-0833, 2021).", "At Au the isomer shift comes out as +1.84 mm/s.", "At Au, a coarser mesh of k-points changes the quadrupole splitting by 0.01 mm/s.", "At Au the asymmetry is so near 1 that the quadrupole splitting and Vzz have no sign.", "At Au the calculation gives a contact hyperfine field of −23.8 T, counted as positive along the crystal's net spin moment.", "By Löwdin's projections in the DFT code, Au's d orbitals hold 9.70 electrons, and dxy + dx²−y² − (dxz + dyz)/2 − dz² is +0.01, with z along the axis of Vzz. These counts move charge from anions to cations, so they compare only between sites with like neighbours, and to about 0.03 electron. A positive imbalance makes Vzz more positive, but uneven p orbitals, which aren't counted, often outweigh it.", "The isomer shift is against a source in Pt, from the density at the nucleus by a straight line that is fitted to the measured shifts of 12 sites. It misses those by nearly a fifth of their range, so the shift isn't given as a value.", "The remaining notes are on the crystal's structure and ground state.", "Another structure of this formula, one from Alexandria in space group C2/m, lies 60 meV per atom below the crystal."]}, "run_times": {"this_property": ["r²SCAN single point with electric field gradients (11 atoms, 1,152 k-points, spin-polarised): 1.9 min on 16 vCPUs (Intel Xeon).", "r²SCAN single point with electric field gradients on a coarser k-mesh as a check (11 atoms, 540 k-points, spin-polarised): 93 s on 4 vCPUs (Intel Xeon).", "r²SCAN single point (11 atoms, 540 k-points, spin-polarised): 54 s on 16 vCPUs (Intel Xeon).", "Together these used 52 vCPU-minutes."]}}